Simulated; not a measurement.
{"formula": "TlFeNpO6", "space_group": "P-31c", "property": "magnetic ground state among collinear orders", "method": {"name": "r²SCAN+U (U = 2.5 eV on Fe and 1 eV on Np)", "program": "dft", "known_error": "On oxides and halides with a U in our tests, it told rightly whether a magnet has a net moment or is an antiferromagnet in 158 of 184, missed measured ordered moments by 0.3 μB on average, and gave an order to 10 of 11 that really have none."}, "notes": ["The moments are spins alone, and a site's is that within a sphere whose radius is about 0.4 of its atom's shortest bond.", "The values with spin–orbit coupling rest on a further run, with no atom moved and the spins started along c. All the others leave it out. A small change in an actinide's spin doesn't show that the coupling matters little.", "The moments on neptunium are the spins alone, without the orbital moment, which opposes the spin and is usually as large or larger. The real moments on neptunium, and their order, may be quite different, or they may vanish.", "In our tests on oxides, the gap in r²SCAN with a U missed measured ones by 0.5 eV on average, and was about as often too wide as too narrow.", "With spin–orbit coupling a gap in r²SCAN+U is usually too narrow, so it needn't be nearer the real one than the gap without."], "caution": "Some of these results are doubtful; see the notes after them.", "values": {"magnetic_order": "antiferromagnetic", "kind_of_order_is_decided_in_this_method": false, "net_moment_μB_per_formula_unit": 0.0, "site_moments_μB": {"Fe": [3.95, -3.95], "Np": [1.05, -1.05], "O": [0.13, -0.13, 0.05, -0.05]}, "with_spin_orbit": {"sizes_of_spin_moments_μB": {"Fe": 3.95, "Np": 0.97}}, "without_it_on_the_same_k_points": {"sizes_of_spin_moments_μB": {"Fe": 3.95, "Np": 1.05}}, "list_of_orders": [{"order": "spins opposed in none of the Fe–Np pairs at 3.09 Å and all at 4.72 Å", "energy_meV_per_magnetic_atom": 0.0}, {"order": "spins opposed in none of the Fe–Np pairs at 3.09 Å and half at 4.72 Å", "energy_meV_per_magnetic_atom": 0.0}, {"order": "parallel spins", "energy_meV_per_magnetic_atom": 0}, {"order": "the ground state's order (spins opposed in 1/3 of the Fe–Np pairs at 3.09 Å and all at 4.72 Å)", "energy_meV_per_magnetic_atom": 0.4}, {"order": "spins opposed in all of the Fe–Np pairs at 3.09 Å and none at 4.72 Å", "energy_meV_per_magnetic_atom": 3.7}, {"order": "Fe opposed to Np (spins opposed in all of the Fe–Np pairs at 3.09 Å and all at 4.72 Å)", "energy_meV_per_magnetic_atom": 9.3}]}, "structure": {"cell": {"a": 5.36, "c": 9.463}, "sites": [["Tl", "2b", 0, 0, 0], ["Fe", "2c", "1/3", "2/3", 0.25], ["Np", "2d", "2/3", "1/3", 0.25], ["O", "12i", 0.0051, 0.3554, 0.1358]], "relaxed_in": "r²SCAN+U (U = 2.5 eV on Fe and 1 eV on Np)", "starting_structure": "a calculated one from the Alexandria database"}, "ground_state": {"method": "r²SCAN+U", "program": "dft", "energy_above_hull_meV_per_atom": 54}, "notes_on_the_results": {"notes": ["By their coarse meshes of k-points, the list's energies can be several meV off.", "The magnetic order is undecided, since the lowest states are too close to rank with confidence. One of them has a net moment of 6.0 μB per formula unit, and the values are for another. Spins are opposed in 1/3 of the Fe–Np pairs at 3.09 Å. The spins form (102) layers 1.1 to 2.2 Å apart, two up and two down.", "This is the lowest state found from 13 collinear starts. The list's distances and energies, per Fe or Np atom, are from rougher runs with fewer k-points, on the structure relaxed from parallel spins. With the two compared states relaxed and with the full k-points, this state lies 0.4 meV per Fe or Np atom below parallel spins. The order that is lowest in the list ends 0.4 meV per Fe or Np atom above this one. In the rougher runs, an opposed order at 0.0 meV per Fe or Np atom has a gap in r²SCAN+U that is 0.07 eV wider than parallel spins'. The list leaves out further states, from +1.3 up.", "In its magnetic order, a distortion strains the crystal by up to 0.9% and shifts atoms by up to 0.05 Å, which is averaged out in the structure that is given. Before that averaging, Np has 6 O (2 at 2.04, 2 at 2.05 and 2 at 2.10 Å); Fe has 6 O (2 at 2.01, 2 at 2.03 and 2 at 2.04 Å).", "The electrons with a U may settle in several states, and this is the lowest that a search found in this cell.", "The ground state's band edges weren't searched for again with spin–orbit coupling, so its gap with that may be too wide."]}}